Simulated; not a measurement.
{"formula": "Zr3Ru4Zn", "space_group": "P4/mmm", "property": "orbital make-up of the electronic states", "method": {"name": "r²SCAN, with Löwdin's projections of the states", "program": "our DFT code", "known_error": "In our tests on 61 crystals, our DFT code and VASP agreed within 0.05 eV on a centre and 1 point on a share nine times in ten, but another choice of orbitals often changes a share by 10 to 60% of itself, and typically moves a centre by 0.1 eV, or by 0.3 for an early metal's d and 0.7 for a metal's p."}, "notes": ["Our DFT code projects the states on free atoms' orbitals, made orthogonal by Löwdin's method, and our own script averages over energy, so counts and shares are approximate.", "A shell's centre is the mean energy of the middle 80% of its filled states, over all its element's atoms, and its marks are the means around their 10% and 90% points. Its count includes its share of the bonds, so a formally empty shell has one too.", "In our tests against measurement (in arXiv:1505.05245 and arXiv:2007.11150), r²SCAN put the d states of Zn and Cd 1.6 to 3.2 eV too high.", "Energies are from the Fermi level, and states are counted down to −12 eV, or −17 for Zr 4d and Zn 3d. A shell may have gaps between its marks, so its centre is a mean and needn't be a level. Weight in a distant band can pull a mark far out, and the centre too.", "Densities of states are of both spins, and are converged to about 5%, except beside narrow peaks and in dips. Those at the Fermi level are averaged over about 0.1 eV, so beside a steep edge they take in its tail.", "The rest of the states lies in shells that aren't named, such as most elements' outer s, or in no orbital, as between the atoms. Most metals' empty p shells aren't projected on, so their neighbours' counts and shares take in part of that weight."], "structure": {"cell": {"a": 3.237, "c": 12.462}, "sites": [["Zr", "1a", 0, 0, 0], ["Zr", "2g", 0, 0, 0.2661], ["Ru", "2h", 0.5, 0.5, 0.1292], ["Ru", "2h", 0.5, 0.5, 0.388], ["Zn", "1b", 0, 0, 0.5]], "relaxed_in": "r²SCAN", "starting_structure": "a calculated one from the Alexandria database"}, "values": {"filled_shells": {"Zr 4d": {"electrons_per_atom": 2.9, "centre_eV": -2.53, "lower_mark_eV": -4.1, "upper_mark_eV": -0.8}, "Ru 4d": {"electrons_per_atom": 7.5, "centre_eV": -2.17, "lower_mark_eV": -3.8, "upper_mark_eV": -0.6}, "Zn 3d": {"electrons_per_atom": 9.9, "centre_eV": -6.84, "lower_mark_eV": -7.0, "upper_mark_eV": -6.3}}, "states_at_the_fermi_level_per_eV_per_atom": 0.39, "mean_states_per_eV_per_atom_in_ranges_from_the_fermi_level": {"−1.5 to 0 eV": 1.01, "−0.3 to 0 eV": 0.5, "0 to 0.3 eV": 0.3, "0 to 1.5 eV": 0.44}, "shares_at_the_fermi_level_percent": {"Ru 4d": 49, "Zr 4d": 26, "Zn 3d": 1, "the rest": 25}, "states_at_the_fermi_level_per_eV_per_atom_of_its_element": {"Zr 4d": 0.27, "Ru 4d": 0.39, "Zn 3d": 0.021}}, "ground_state": {"method": "r²SCAN", "program": "our DFT code", "energy_above_hull_meV_per_atom": 22, "magnetic_order": "none"}, "notes_on_the_results": {"notes": ["Within 1.5 eV of the Fermi level the density of states, per eV and atom and averaged over about 0.1 eV, is highest (1.53) at the lower end of that range. Within 1.5 eV of the Fermi level it is lowest (0.23) at +0.50 eV.", "The remaining notes are on the crystal's structure and ground state.", "Another structure of this formula, one built by analogy with a form of Zr₃Ru₄In, in space group R-3m, lies 20 meV per atom below the crystal."]}, "run_times": {"this_property": ["Our DFT code, r²SCAN single point with density of states (8 atoms, 363 k-points, 2,400-point k-mesh for the density of states): 12 s on 16 vCPUs (AMD EPYC)."]}}